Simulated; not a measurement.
{"formula": "LaP5", "space_group": "P2_1/m", "property": "electronic permittivity and Born charges", "method": {"name": "HSE06 perturbation theory, with the ions held, on the structure from r²SCAN", "program": "dft", "known_error": "In our tests of HSE06 on 19 crystals without moments, the electronic permittivity was typically 2% from the measured one, and at worst 35% too low."}, "notes": ["The indices and the reflectance, at normal incidence, hold well below the gap and above the vibrations, and the polarisability is by Clausius and Mossotti's relation. A single permittivity is a mean over directions, and the single index and the reflectance follow from the mean electronic permittivity. The principal indices are listed lowest first, and the birefringence is their spread.", "Tensors have x along a and y in the plane of a and b, and a Born tensor is that of the atom at its site's listed position, with a row for each direction of the field. An element's sites are numbered in the structure's order.", "The structure's stability wasn't tested in HSE06.", "The remaining notes are on the crystal's structure and ground state.", "A crystal with this formula and space group has been made, but this one began from another, predicted structure, and needn't have the same arrangement of atoms."], "caution": "Some of these results are doubtful; see the notes after them.", "values": {"electronic_permittivity": 10.1, "refractive_index": 3.18, "principal_refractive_indices": [3.042, 3.21, 3.284], "birefringence": 0.242, "reflectance_below_the_gap": 0.272, "electronic_polarisability_Å3_per_formula_unit": 23.9, "electronic_permittivity_tensor": [[9.57, 0, -0.62], [0, 10.3, 0], [-0.62, 0, 10.5]], "born_charges_e": [{"site": "La", "mean": 3.36, "tensor": [[3.84, 0, 0.05], [0, 3.27, 0], [0.38, 0, 2.97]]}, {"site": "P1", "mean": -1.3, "tensor": [[-1.41, 0, 0.1], [0, -1.08, 0], [0.57, 0, -1.4]]}, {"site": "P2", "mean": -1.35, "tensor": [[-1.16, -0.25, 0.64], [-0.31, -1.66, -0.36], [0.37, -0.07, -1.22]]}, {"site": "P3", "mean": 0.32, "tensor": [[-0.05, 0.53, -0.72], [0.69, 0.56, 0.24], [-0.85, 0.01, 0.43]]}]}, "structure": {"cell": {"a": 5.065, "b": 9.698, "c": 5.564, "beta": 103.58}, "sites": [["La", "2e", 0.0239, 0.25, 0.3619], ["P", "2e", 0.3001, 0.25, 0.9193], ["P", "4f", 0.2983, 0.5355, 0.3953], ["P", "4f", 0.3837, 0.589, 0.0445]], "relaxed_in": "r²SCAN", "starting_structure": "a calculated one from the Alexandria database"}, "ground_state": {"method": "r²SCAN", "program": "dft", "energy_above_hull_meV_per_atom": 0, "magnetic_order": "none"}, "notes_on_the_results": {"notes": ["Where the gap without exact exchange is narrow or closed, as it is here, HSE06's electronic permittivity can be far off.", "The remaining notes are on the crystal's structure and ground state.", "In r²SCAN, a gap as narrow as this crystal's is often half the real one, or less."]}, "run_times": {"this_property": ["HSE06 single point (12 atoms, 40 k-points): 19 s on 16 vCPUs (Intel Xeon).", "HSE06 DFPT permittivity and Born charges with their ground state (12 atoms, 40 k-points, 144-point k-mesh for the field's response in a reduced basis, 256-point k-mesh for the sum of the electric susceptibility, 3×3×3 k-mesh for the exact exchange in that response): 44 min on 32 vCPUs (Intel Xeon).", "Together these used 23 vCPU-hours."]}}